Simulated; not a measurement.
{"formula": "SrCa4Ag2", "space_group": "P2_1/m", "property": "Bader charges", "method": {"name": "r²SCAN, with Bader's analysis of the density", "program": "our DFT code", "known_error": "In our tests on over 100 crystals, our DFT code's and VASP's mean charges of an element differed by 0.01 e in the median, and by about 0.3 e at most, in perchlorates, where our DFT code's match a calculation with all the electrons."}, "notes": ["Sites are numbered by element in the order of the structure's list, and are given only where an element's atoms differ by 0.05 e or more.", "A Bader charge is not an oxidation state: in a salt it's usually smaller, and in an alloy it also counts how the atoms share the space.", "Our own script averages the atoms' charges, and gives any maximum of the density on a bond between two like atoms of a non-metal or metalloid to those atoms.", "Electrons between the atoms, as in an electride, count as an atom's unless the density has a maximum there."], "structure": {"cell": {"a": 8.428, "b": 6.887, "c": 8.972, "beta": 112.07}, "sites": [["Sr", "2e", -0.0017, 0.25, 0.152], ["Ca", "2e", 0.3917, 0.25, 0.0187], ["Ca", "2e", 0.6564, 0.25, 0.7346], ["Ca", "4f", 0.2401, 0.5006, 0.5812], ["Ag", "2e", 0.0193, 0.25, 0.7297], ["Ag", "2e", 0.4144, 0.25, 0.3744]], "relaxed_in": "r²SCAN", "starting_structure": "a calculated one from the Alexandria database"}, "values": {"mean_charges_e": {"Sr": 1.17, "Ca": 1.03, "Ag": -2.64}, "charges_of_unlike_sites_e": {"Ca1": 1.03, "Ca2": 0.89, "Ca3": 1.1}, "mean_basin_volumes_Å3": {"Sr": 27.5, "Ca": 23.0, "Ag": 60.9}}, "ground_state": {"method": "r²SCAN", "program": "our DFT code", "energy_above_hull_meV_per_atom": 41, "magnetic_order": "none"}, "run_times": {"this_property": ["Our DFT code, r²SCAN single point with Bader charges (14 atoms, 180 k-points): 22 s on 16 vCPUs (AMD EPYC)."]}}